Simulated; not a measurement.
{"formula": "CuBSe2", "space_group": "C2/m", "property": "optical response and colour of a metal", "method": {"name": "r²SCAN", "program": "dft", "known_error": "In our tests on 21 metals, its reflectance near 633 nm missed the measured one by 4 percentage points in the median, but by 19 to 28 in copper, TiN and AuAl₂, and in an earlier test by 38 in VN."}, "notes": ["The spectrum is that of independent particles, without local fields or spin–orbit coupling. The free electrons' damping isn't calculated, but taken as 0.1 eV. The transitions between bands are smeared by 0.1 eV, and their lifetimes, which would smooth peaks and dips, are left out.", "A reflectance is a flat surface's at normal incidence, and the colour is that of its mirror reflection in daylight. They and ε are means over polarisations. The film is free-standing and has that mean ε, and the sunlight is AM1.5G. The sphere is far smaller than the wavelength, and a value for a range is a mean over photon energy. The dip is the lowest clear local minimum from 390 to 750 nm, and its place is only rough.", "r²SCAN puts the filled d bands of Cu too high, so any transitions from them begin too low, in a true metal by some tenths of an eV.", "The lowest plasmon is taken as the first energy at which ε₁ rises through zero with an ε₂ under 2, or under 5 if that zero is sharp. The strongest peak of energy loss can lie far higher. Over 8 eV ε₁ often grazes zero, so the plasmon can be many eV wide, and another zero could have counted. Its energy hasn't been tested against measurement.", "The remaining notes are on the crystal's structure and ground state.", "r²SCAN puts Cu's and Ag's filled d levels too high, so such a compound's gap is typically 0.6 to 1.1 eV too narrow, and can close."], "values": {"unscreened_plasma_energy_of_free_electrons_eV": 2.71, "least_unscreened_plasma_energy_over_polarisations_eV": 1.35, "polarisation_of_plasmon_and_onset": "in the direction in which the crystal conducts best", "lowest_plasmon_eV": 18.84, "interband_onset_eV": null, "reflectance_percent": {"450 nm": 17, "550 nm": 18, "633 nm": 38, "650 nm": 40}, "permittivity_at_633_nm": {"ε1": -0.52, "ε2": 5.3}, "dip_in_reflectance": {"wavelength_nm": 520, "reflectance_percent": 14}, "interband_ε2": {"0.5 eV": 29, "0.75 eV": 7.8, "1 eV": 7.2, "1.25 eV": 8.9, "1.5 eV": 10, "2 eV": 4.7, "3 eV": 2.3, "5 eV": 6.2}, "plasmonic_quality_−ε1/ε2_at_633_nm": 0.1, "colour_CIELAB": {"L*": 54, "a*": 21, "b*": 11, "C*": 23}, "sunlight_absorbed_by_an_opaque_piece_percent": 60, "daylight_through_a_10_nm_film_percent": 71, "width_of_hyperbolic_range_eV": 0.73, "absorption_of_a_small_sphere_in_water_um2_per_um3": {"400 to 700 nm": 20, "700 to 1350 nm": 10}, "mean_interband_ε2_from_800_to_2500_nm": 10}, "structure": {"cell": {"a": 10.091, "b": 7.264, "c": 4.068, "beta": 95.25}, "sites": [["Cu", "4e", 0.25, 0.25, 0], ["B", "4i", 0.0398, 0, 0.3288], ["Se", "4g", 0, 0.2218, 0], ["Se", "4i", 0.2452, 0, 0.3774]], "relaxed_in": "r²SCAN", "starting_structure": "a calculated one from the Alexandria database"}, "ground_state": {"method": "r²SCAN", "program": "dft", "energy_above_hull_meV_per_atom": 99, "magnetic_order": "none"}, "notes_on_the_results": {"notes": ["The DFT code found the electrons' ground state again for the spectrum, with its own PAW datasets, at the structure that an earlier build had relaxed. The spectrum's ε₁ includes, at each photon energy, the part from the empty bands above those that are summed, and from the atoms' cores where their datasets allow that.", "The free electrons' plasma energy is 2.71 eV (4.2 along a, 1.7 along b and 1.4 perpendicular to the ab plane). The plasmon is given for light polarised in the direction in which the crystal conducts best. That polarisation's ε₁ first rises through zero at 2.24 eV, but with an ε₂ of 2.3 that is too damped to count as a plasmon. With such a loss a zero counts only if its width is under a fifth of its energy, and this one's width is 0.52 eV. The lowest zero that is sharp, or has little loss, is the plasmon at 18.84 eV.", "Up to 8 eV, the mean ε₂ of the transitions between bands has local peaks of 10 at 1.5 eV and 9.6 at 6.4 eV. For light polarised in the direction in which the crystal conducts best, the ε₂ of the transitions between bands is already over 1 at 0.3 eV, the lowest energy that is looked at, so no onset is given. A clear window, in which it stays under 1 just above the plasmon, is looked for only where the plasmon lies under 5 eV.", "At 633 nm, by axis, ε is −2.3 + 3.2i along a, −1.1 + 6.6i along b and 1.9 + 5.9i perpendicular to the ab plane. Depending on the polarisation, the reflectance runs from 30 to 44%, a contrast of 14 points.", "Between 0.5 and 5 eV, a small sphere of it in water absorbs with its most prominent peak at 1.99 eV, where its cross-section for each volume is 35 μm² per μm³ and ε is −1.8 + 2.9i for the polarisation that absorbs most. The sphere's plasmon needs ε₁ near −3.5 and a small ε₂.", "From 0.55 eV to 1.28 eV the crystal is hyperbolic: ε₁ is negative for one polarisation and positive for another, and in both larger in size than ε₂. The loss matters least at 0.80 eV, where ε is −51 + 13i along a and 11 + 4.3i perpendicular to the ab plane. Its lower end is set by the positive ε₁, and just beyond it ε is 5.1 + 5.5i perpendicular to the ab plane. Its upper end is set by the positive ε₁, and just beyond it ε is 11 + 11i nearly perpendicular to the ab plane.", "The remaining notes are on the crystal's structure and ground state.", "Another structure of this formula, one from the Materials Project in space group I-42d, lies 57 meV per atom below the crystal."]}, "run_times": {"this_property": ["r²SCAN single point with independent-particle optics (8 atoms, 384 k-points, 45 empty bands, k·p interpolation between 96 of the k-points): 52 s on 16 vCPUs (Intel Xeon)."]}}